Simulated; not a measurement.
{"material": "W(110) on PtSi(111) (MnP structure)", "family": "metal films on silicides and a germanide", "design": {"metal": "W(110)", "substrate": "PtSi(111)"}, "interface": "W(110) on PtSi(111) (MnP structure)", "metal_structure": "bcc", "model": "A clean film on a clean face, at 0 K. It is strained to a common cell with at least six of its atoms to a layer, and never to a smaller one or a multiple of that, even where the two lattices match, so it usually meets the face at many different sites. The work of adhesion is the work to part them, or twice the metal's surface energy if that is less. The contact angle follows from it by the Young–Dupré equation.", "method": "r²SCAN+rVV10 with PAW at 450 eV, in the DFT code. The learned potential PET-MAD searched for the face's reconstruction and the film's placing, and DFT relaxed the lowest that it found, with the ceramic's lower half held and the film's outer layers rigid. There is no dipole correction. Each material's crystal and surface energy, and an insulator's band edges, were calculated once beforehand, and aren't among this design's timed runs.", "check_against_measurements": {"summary": "No measurement of wetting was found for these crystals, so the values are unchecked. On insulating oxides and halides, the same method's changes were 0.73 J/m² off, against 0.84 for predicting none.", "properties": {}}, "work_of_adhesion_J_per_m2": 4.21, "work_to_part_J_per_m2": 4.21, "work_to_part_before_sides_relax_J_per_m2": 5.06, "work_to_part_by_PET_MAD_J_per_m2": 3.48, "given_back_as_sides_relax_J_per_m2": {"film": 0.14, "ceramic": 0.7}, "contact_angle_degrees": 86, "metal_surface_energy_J_per_m2": 3.91, "ceramic_surface_energy_mean_of_both_faces_J_per_m2": 1.62, "first_layer_above_highest_ceramic_atom_angstrom": 1.91, "first_layer_to_nearest_ceramic_atom": {"W–Pt": {"least_angstrom": 2.61, "mean_angstrom": 2.82, "film_atoms": 6, "film_atoms_near_the_least": 4, "near_means_within_angstrom": 0.35}, "W–Si": {"least_angstrom": 2.53, "mean_angstrom": 2.75, "film_atoms": 6, "film_atoms_near_the_least": 4, "near_means_within_angstrom": 0.35}}, "in_the_top_angstrom_of_a_cell_of_the_bare_face": "3 Pt and 3 Si", "area_angstrom2": 44.4, "film_principal_strains": [0.0599, -0.0129], "angle_as_laid_between_film_shortest_in_plane_bond_and_face_shortest_repeat_degrees": 51.6, "k_mesh": [4, 4, 1], "crystals": ["PtSi is indexed in Pnma, with a = 5.602 Å, b = 3.598 Å, c = 5.934 Å, as DFT relaxed it. It started from the Crystallography Open Database's entry 2106969, which PET-MAD relaxed first."], "structure_relaxed_by_PET_MAD": {"cell_angstrom": [[6.658, 0.0, 0.0], [-1.945, 6.662, 0.0], [0.0, 0.0, 29.034]], "elements": ["Pt", "Si", "Pt", "Si", "Si", "Pt", "Si", "Pt", "Pt", "Si", "Pt", "Si", "Si", "Pt", "Si", "Pt", "Pt", "Si", "Pt", "Si", "Si", "Pt", "Si", "Pt", "Pt", "Si", "Pt", "Si", "Si", "Pt", "Si", "Pt", "W", "W", "W", "W", "W", "W", "W", "W", "W", "W", "W", "W", "W", "W", "W", "W", "W", "W", "W", "W", "W", "W", "W", "W"], "positions_angstrom": [[-0.291, 6.49, 5.5], [4.056, 5.944, 5.728], [4.206, 0.935, 6.179], [5.86, 2.681, 6.113], [1.598, 2.088, 5.836], [3.238, 3.707, 6.345], [1.461, 5.281, 6.524], [-1.035, 4.694, 7.447], [-0.052, 0.835, 7.76], [4.127, 0.504, 8.471], [2.303, 2.1, 8.751], [3.786, 3.994, 8.802], [-0.197, 2.941, 8.902], [1.311, 4.856, 9.015], [-0.482, 6.468, 9.291], [3.64, 6.087, 10.049], [4.695, 2.155, 10.362], [2.109, 1.773, 11.16], [0.36, 3.43, 11.498], [1.896, 5.347, 11.647], [4.529, 4.27, 11.539], [-0.608, 6.108, 11.673], [6.169, 1.075, 11.988], [3.636, 0.799, 12.701], [2.836, 3.543, 13.027], [0.243, 3.184, 13.946], [6.121, 5.321, 14.472], [1.51, 6.549, 14.972], [3.706, 5.06, 14.697], [5.884, 0.853, 14.347], [4.231, 2.558, 14.758], [1.789, 1.752, 14.954], [8.068, 8.525, 17.058], [6.436, 6.346, 16.982], [6.176, 10.773, 16.779], [4.624, 8.556, 16.919], [9.761, 6.304, 16.92], [9.566, 10.736, 16.838], [9.7, 8.547, 19.128], [8.101, 6.312, 19.12], [7.901, 10.775, 19.074], [6.329, 8.567, 19.104], [4.79, 6.307, 19.084], [4.616, 10.764, 19.071], [8.011, 8.546, 21.299], [6.44, 6.325, 21.299], [6.253, 10.767, 21.299], [4.682, 8.546, 21.299], [9.769, 6.325, 21.299], [9.582, 10.767, 21.299], [9.676, 8.546, 23.534], [8.105, 6.325, 23.534], [7.918, 10.767, 23.534], [6.347, 8.546, 23.534], [4.776, 6.325, 23.534], [4.589, 10.767, 23.534]]}, "structure_relaxed_by_DFT": {"cell_angstrom": [[6.658, 0.0, 0.0], [-1.945, 6.662, 0.0], [0.0, 0.0, 29.034]], "elements": ["Pt", "Si", "Pt", "Si", "Si", "Pt", "Si", "Pt", "Pt", "Si", "Pt", "Si", "Si", "Pt", "Si", "Pt", "Pt", "Si", "Pt", "Si", "Si", "Pt", "Si", "Pt", "Pt", "Si", "Pt", "Si", "Si", "Pt", "Si", "Pt", "W", "W", "W", "W", "W", "W", "W", "W", "W", "W", "W", "W", "W", "W", "W", "W", "W", "W", "W", "W", "W", "W", "W", "W"], "positions_angstrom": [[-0.291, 6.49, 5.5], [4.056, 5.944, 5.728], [4.206, 0.935, 6.179], [5.86, 2.681, 6.113], [1.598, 2.088, 5.836], [3.238, 3.707, 6.345], [1.461, 5.281, 6.524], [-1.035, 4.694, 7.447], [-0.052, 0.835, 7.76], [4.127, 0.504, 8.471], [2.303, 2.1, 8.751], [3.786, 3.994, 8.802], [-0.197, 2.941, 8.902], [1.311, 4.856, 9.015], [-0.482, 6.468, 9.291], [3.64, 6.087, 10.049], [4.699, 2.187, 10.341], [2.071, 1.846, 11.15], [0.282, 3.48, 11.554], [1.864, 5.351, 11.625], [4.515, 4.285, 11.536], [-0.662, 6.18, 11.65], [6.109, 1.089, 11.963], [3.591, 0.784, 12.663], [2.806, 3.544, 12.962], [0.178, 3.118, 14.006], [6.161, 5.296, 14.41], [1.544, 6.527, 14.934], [3.734, 5.033, 14.65], [5.841, 0.845, 14.304], [4.201, 2.561, 14.692], [1.814, 1.729, 14.892], [8.084, 8.483, 16.99], [6.434, 6.312, 16.894], [6.17, 10.724, 16.712], [4.642, 8.496, 16.857], [9.812, 6.26, 16.866], [9.592, 10.697, 16.766], [9.719, 8.523, 19.064], [8.123, 6.277, 19.031], [7.929, 10.737, 19.001], [6.349, 8.528, 19.022], [4.81, 6.273, 19.023], [4.642, 10.731, 18.99], [8.032, 8.519, 21.217], [6.461, 6.298, 21.217], [6.274, 10.74, 21.217], [4.703, 8.519, 21.217], [9.79, 6.298, 21.217], [9.603, 10.74, 21.217], [9.697, 8.519, 23.452], [8.126, 6.298, 23.452], [7.939, 10.74, 23.452], [6.368, 8.519, 23.452], [4.796, 6.298, 23.452], [4.61, 10.74, 23.452]]}, "notes_on_the_results": {"warnings": ["Relaxed from where they part, the two sides would give 4.61 J/m². The work to part is less, since a side lies lower when it's relaxed as it was first made.", "The ceramic itself would cleave for less than the work of adhesion, at 3.25 J/m²."]}, "run_times": ["search of a film's placings with PET-MAD (56 atoms): 52 s on 16 vCPUs (AMD EPYC).", "r²SCAN+rVV10 relaxation of a slab, 5 runs (24 to 56 atoms): 20 to 426 s each on 16 vCPUs (AMD EPYC, Intel Xeon)."]}